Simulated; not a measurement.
{"formula": "NiSn2F6", "space_group": "C2/c", "property": "infrared spectrum", "method": {"name": "r²SCAN+U (U = 2.4 eV on Ni), from the harmonic vibrations at Γ and the Born charges, with those charges from Berry phases, and with the electronic permittivity in HSE06", "program": "dft", "known_error": "In our tests of r²SCAN on 200 measured infrared and Raman lines of 41 crystals, half of the frequencies were within 1.6% and nine in ten within 7%, soft ones worst, but no intensity was compared with a measurement; none of those tests was on a magnet."}, "notes": ["In our tests HSE06's electronic permittivity was 5% below the measured one in MnO, and 7 to 25% below PBEsol+U's in four oxides.", "By symmetry, the optical modes are 13Ag + 14Bg, seen in Raman spectra alone; and 12Au + 12Bu, seen in infrared spectra alone.", "Only a few kinds of bond are examined in naming a mode's motion, so it may also stretch others.", "The lines are at their harmonic, transverse frequencies. Stability away from Γ wasn't calculated. Intensities are areas, averaged over directions and for a mole of the formula as it's written. A relative one has the largest as 100, and is null where symmetry forbids the line. Brackets give the direction of the field that is absorbed. Only the main shares of the kinetic energy are given.", "The values leave out spin–orbit coupling.", "The remaining notes are on the crystal's structure and ground state.", "In our tests on five chlorides and bromides, the gap in r²SCAN with a U was up to 1.5 eV too narrow. We have tested no fluoride, whose gap may be several eV too narrow.", "r²SCAN+U can choose the wrong magnetic order, or give one to a crystal that really has none."], "caution": "Some of these results are doubtful; see the notes after them.", "structure": {"cell": {"a": 9.562, "b": 11.498, "c": 5.409, "beta": 105.03}, "sites": [["Ni", "4e", 0, 0.0676, 0.25], ["Sn", "8f", 0.157, 0.3727, 0.1206], ["F", "8f", 0.0957, 0.389, 0.4669], ["F", "8f", 0.118, 0.0561, 0.6174], ["F", "8f", 0.1282, 0.1933, 0.175]], "relaxed_in": "r²SCAN+U (U = 2.4 eV on Ni)", "starting_structure": "a calculated one from the Alexandria database"}, "values": {"infrared_active_lines": 24, "strongest_line_cm-1": 313, "its_intensity_km_per_mol": 403, "total_intensity_km_per_mol": 2856, "highest_polar_longitudinal_frequency_cm-1": 521, "lines": [{"frequency_cm-1": 47, "symmetry": "Bg", "relative_intensity": null, "raman_active": true, "kinetic_energy": "Sn 69%, F 25%"}, {"frequency_cm-1": 53, "symmetry": "Bg", "relative_intensity": null, "raman_active": true, "kinetic_energy": "Sn 63%, F 35%"}, {"frequency_cm-1": 54, "symmetry": "Bu (⊥ b)", "relative_intensity": 7, "raman_active": false, "kinetic_energy": "Sn 52%, F 34%"}, {"frequency_cm-1": 66, "symmetry": "Bg", "relative_intensity": null, "raman_active": true, "kinetic_energy": "Sn 52%, F 41%"}, {"frequency_cm-1": 70, "symmetry": "Ag", "relative_intensity": null, "raman_active": true, "kinetic_energy": "F 52%, Sn 47%"}, {"frequency_cm-1": 79, "symmetry": "Ag", "relative_intensity": null, "raman_active": true, "kinetic_energy": "Sn 71%, F 27%"}, {"frequency_cm-1": 79, "symmetry": "Au (∥ b)", "relative_intensity": 0, "raman_active": false, "kinetic_energy": "Sn 87%"}, {"frequency_cm-1": 91, "symmetry": "Bu (⊥ b)", "relative_intensity": 7, "raman_active": false, "kinetic_energy": "F 65%, Sn 32%"}, {"frequency_cm-1": 93, "symmetry": "Au (∥ b)", "relative_intensity": 3, "raman_active": false, "kinetic_energy": "F 83%, Sn 17%"}, {"frequency_cm-1": 94, "symmetry": "Bg", "relative_intensity": null, "raman_active": true, "kinetic_energy": "Sn 61%, F 38%"}, {"frequency_cm-1": 95, "symmetry": "Ag", "relative_intensity": null, "raman_active": true, "kinetic_energy": "Sn 49%, F 46%"}, {"frequency_cm-1": 107, "symmetry": "Bg", "relative_intensity": null, "raman_active": true, "kinetic_energy": "F 85%"}, {"frequency_cm-1": 114, "symmetry": "Bu (⊥ b)", "relative_intensity": 27, "raman_active": false, "kinetic_energy": "F 53%, Sn 36%"}, {"frequency_cm-1": 123, "symmetry": "Au (∥ b)", "relative_intensity": 0, "raman_active": false, "kinetic_energy": "F 67%, Ni 23%"}, {"frequency_cm-1": 124, "symmetry": "Bu (⊥ b)", "relative_intensity": 74, "raman_active": false, "kinetic_energy": "F 72%", "motion": "stretches Sn–F"}, {"frequency_cm-1": 130, "symmetry": "Au (∥ b)", "relative_intensity": 0, "raman_active": false, "kinetic_energy": "Sn 64%, F 34%"}, {"frequency_cm-1": 140, "symmetry": "Ag", "relative_intensity": null, "raman_active": true, "kinetic_energy": "Sn 72%, F 27%"}, {"frequency_cm-1": 144, "symmetry": "Bu (⊥ b)", "relative_intensity": 3, "raman_active": false, "kinetic_energy": "F 69%, Ni 16%, Sn 15%"}, {"frequency_cm-1": 151, "symmetry": "Ag", "relative_intensity": null, "raman_active": true, "kinetic_energy": "F 81%"}, {"frequency_cm-1": 152, "symmetry": "Bg", "relative_intensity": null, "raman_active": true, "kinetic_energy": "F 90%"}, {"frequency_cm-1": 166, "symmetry": "Bu (⊥ b)", "relative_intensity": 4, "raman_active": false, "kinetic_energy": "F 89%"}, {"frequency_cm-1": 172, "symmetry": "Bg", "relative_intensity": null, "raman_active": true, "kinetic_energy": "F 92%"}, {"frequency_cm-1": 179, "symmetry": "Au (∥ b)", "relative_intensity": 60, "raman_active": false, "kinetic_energy": "F 77%, Sn 23%"}, {"frequency_cm-1": 180, "symmetry": "Ag", "relative_intensity": null, "raman_active": true, "kinetic_energy": "F 85%"}, {"frequency_cm-1": 186, "symmetry": "Bg", "relative_intensity": null, "raman_active": true, "kinetic_energy": "F 64%, Ni 33%"}, {"frequency_cm-1": 199, "symmetry": "Bu (⊥ b)", "relative_intensity": 60, "raman_active": false, "kinetic_energy": "F 80%, Ni 16%", "motion": "stretches Sn–F"}, {"frequency_cm-1": 223, "symmetry": "Au (∥ b)", "relative_intensity": 3, "raman_active": false, "kinetic_energy": "F 91%"}, {"frequency_cm-1": 228, "symmetry": "Ag", "relative_intensity": null, "raman_active": true, "kinetic_energy": "F 87%", "motion": "stretches Sn–F"}, {"frequency_cm-1": 231, "symmetry": "Bu (⊥ b)", "relative_intensity": 17, "raman_active": false, "kinetic_energy": "F 84%"}, {"frequency_cm-1": 236, "symmetry": "Au (∥ b)", "relative_intensity": 5, "raman_active": false, "kinetic_energy": "F 72%, Sn 18%", "motion": "stretches Sn–F"}, {"frequency_cm-1": 240, "symmetry": "Ag", "relative_intensity": null, "raman_active": true, "kinetic_energy": "F 61%, Ni 30%"}, {"frequency_cm-1": 249, "symmetry": "Ag", "relative_intensity": null, "raman_active": true, "kinetic_energy": "F 63%, Ni 27%"}, {"frequency_cm-1": 253, "symmetry": "Bg", "relative_intensity": null, "raman_active": true, "kinetic_energy": "F 52%, Ni 39%"}, {"frequency_cm-1": 260, "symmetry": "Au (∥ b)", "relative_intensity": 7, "raman_active": false, "kinetic_energy": "F 92%"}, {"frequency_cm-1": 272, "symmetry": "Bg", "relative_intensity": null, "raman_active": true, "kinetic_energy": "Ni 59%, F 34%"}, {"frequency_cm-1": 294, "symmetry": "Ag", "relative_intensity": null, "raman_active": true, "kinetic_energy": "F 93%", "motion": "stretches Ni–F"}, {"frequency_cm-1": 295, "symmetry": "Bg", "relative_intensity": null, "raman_active": true, "kinetic_energy": "F 88%", "motion": "stretches Ni–F"}, {"frequency_cm-1": 304, "symmetry": "Au (∥ b)", "relative_intensity": 28, "raman_active": false, "kinetic_energy": "F 68%, Ni 31%", "motion": "stretches Ni–F"}, {"frequency_cm-1": 313, "symmetry": "Bu (⊥ b)", "relative_intensity": 100, "raman_active": false, "kinetic_energy": "F 62%, Ni 29%", "motion": "stretches Ni–F and Sn–F"}, {"frequency_cm-1": 334, "symmetry": "Bu (⊥ b)", "relative_intensity": 11, "raman_active": false, "kinetic_energy": "F 76%, Ni 20%", "motion": "stretches Ni–F and Sn–F"}, {"frequency_cm-1": 341, "symmetry": "Bg", "relative_intensity": null, "raman_active": true, "kinetic_energy": "F 83%", "motion": "stretches Sn–F"}, {"frequency_cm-1": 348, "symmetry": "Au (∥ b)", "relative_intensity": 31, "raman_active": false, "kinetic_energy": "F 91%", "motion": "stretches Sn–F"}, {"frequency_cm-1": 350, "symmetry": "Ag", "relative_intensity": null, "raman_active": true, "kinetic_energy": "F 92%", "motion": "stretches Sn–F"}, {"frequency_cm-1": 354, "symmetry": "Bu (⊥ b)", "relative_intensity": 94, "raman_active": false, "kinetic_energy": "F 71%, Ni 26%", "motion": "stretches Ni–F and Sn–F"}, {"frequency_cm-1": 361, "symmetry": "Ag", "relative_intensity": null, "raman_active": true, "kinetic_energy": "F 93%", "motion": "stretches Sn–F"}, {"frequency_cm-1": 377, "symmetry": "Au (∥ b)", "relative_intensity": 28, "raman_active": false, "kinetic_energy": "F 90%", "motion": "stretches Ni–F"}, {"frequency_cm-1": 377, "symmetry": "Bg", "relative_intensity": null, "raman_active": true, "kinetic_energy": "F 85%", "motion": "stretches Ni–F and Sn–F"}, {"frequency_cm-1": 427, "symmetry": "Bg", "relative_intensity": null, "raman_active": true, "kinetic_energy": "F 90%", "motion": "stretches Sn–F and Ni–F"}, {"frequency_cm-1": 437, "symmetry": "Bu (⊥ b)", "relative_intensity": 57, "raman_active": false, "kinetic_energy": "F 90%", "motion": "stretches Sn–F and Ni–F"}, {"frequency_cm-1": 455, "symmetry": "Au (∥ b)", "relative_intensity": 81, "raman_active": false, "kinetic_energy": "F 96%", "motion": "stretches Sn–F and Ni–F"}, {"frequency_cm-1": 482, "symmetry": "Ag", "relative_intensity": null, "raman_active": true, "kinetic_energy": "F 95%", "motion": "stretches Sn–F and Ni–F"}]}, "ground_state": {"method": "r²SCAN+U", "program": "dft", "energy_above_hull_meV_per_atom": 81, "magnetic_order": "antiferromagnetic"}, "notes_on_the_results": {"notes": ["The second strongest line, at 354 cm⁻¹, is 94% as strong as the strongest, so a small error could make them change places.", "The Born charges, as means over directions and each element's atoms, are 2.38 for Ni, 2.87 for Sn and −1.35 for F. A line's dipole needn't follow from the mean Born charges, since their principal values run from −2.38 to −0.43 for F."]}, "run_times": {"this_property": ["r²SCAN+U finite-difference Γ-point phonons with their ground state (18 atoms, 36 k-points, spin-polarised): 11 min on 16 vCPUs (Intel Xeon).", "r²SCAN+U single point with Berry-phase polarisation (18 atoms, 45 k-points, spin-polarised): 49 s on 4 vCPUs (Intel Xeon).", "r²SCAN+U single point with Berry-phase polarisation, 27 runs (18 atoms, 45 k-points, spin-polarised): 9 to 33 s each on 16 vCPUs, summing to 8.5 min.", "HSE06 single point (18 atoms, 12 k-points, spin-polarised): 73 s on 16 vCPUs (Intel Xeon).", "HSE06 DFPT permittivity and Born charges with their ground state (18 atoms, 12 k-points, further k-points of its own for the field's response, spin-polarised): 7.8 min on 16 vCPUs (Intel Xeon).", "Together these used 7.5 vCPU-hours."]}}